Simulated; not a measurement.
{"formula": "WOF4", "space_group": "I4", "property": "electronic permittivity and Born charges", "method": {"name": "HSE06 perturbation theory, with the ions held, on the structure from r²SCAN+rVV10", "program": "dft", "known_error": "In our tests of HSE06 on 19 crystals without moments, the electronic permittivity was typically 2% from the measured one, and at worst 35% too low."}, "notes": ["The indices and the reflectance, at normal incidence, hold well below the gap and above the vibrations, and the polarisability is by Clausius and Mossotti's relation. A single permittivity is a mean over directions, and the single index and the reflectance follow from the mean electronic permittivity. The principal indices are listed lowest first, and the birefringence is their spread.", "Tensors have x along a and y in the plane of a and b, and a Born tensor is that of the atom at its site's listed position, with a row for each direction of the field.", "The structure's stability wasn't tested in HSE06.", "The values leave out spin–orbit coupling.", "The remaining notes are on the crystal's structure and ground state.", "In a wide-gap oxide of Ti, V, Nb, Ta, Mo or W, the gap in r²SCAN+rVV10 is typically 0 to 15% below the measured edge of absorption, by our tests.", "With spin–orbit coupling a gap in r²SCAN+rVV10 is usually too narrow, so it needn't be nearer the real one than the gap without."], "values": {"electronic_permittivity": 2.59, "refractive_index": 1.61, "principal_refractive_indices": [1.543, 1.543, 1.732], "birefringence": 0.189, "reflectance_below_the_gap": 0.054, "electronic_polarisability_Å3_per_formula_unit": 6.52, "electronic_permittivity_tensor": [[2.38, 0, 0], [0, 2.38, 0], [0, 0, 3.0]], "born_charges_e": [{"site": "W", "mean": 5.69, "tensor": [[5.15, -0.03, 0], [0.03, 5.15, 0], [0, 0, 6.78]]}, {"site": "O", "mean": -1.83, "tensor": [[-0.57, 0.03, 0], [-0.03, -0.57, 0], [0, 0, -4.35]]}, {"site": "F", "mean": -0.97, "tensor": [[-0.69, -0.41, 0.09], [-0.41, -1.61, 0.25], [0.12, 0.3, -0.61]]}]}, "structure": {"cell": {"a": 6.317, "c": 3.955}, "sites": [["W", "2a", 0, 0, 0], ["O", "2a", 0, 0, 0.4346], ["F", "8c", 0.0857, 0.2746, 0.9186]], "relaxed_in": "r²SCAN+rVV10", "starting_structure": "a calculated one from the Materials Project"}, "ground_state": {"method": "r²SCAN+rVV10", "program": "dft", "energy_above_hull_meV_per_atom": 0, "magnetic_order": "none"}, "run_times": {"this_property": ["HSE06 single point (6 atoms, 32 k-points): 7 s on 16 vCPUs (AMD EPYC).", "HSE06 DFPT permittivity and Born charges with their ground state (6 atoms, 32 k-points, further k-points of its own for the field's response): 22 s on 16 vCPUs (AMD EPYC).", "Together these used 7.7 vCPU-minutes."]}}